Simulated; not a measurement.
{"formula": "FeTi4(PO4)6", "space_group": "P-1", "property": "thermal expansion", "method": {"name": "the quasi-harmonic approximation to first order (Grüneisen's relation), by finite displacements in r²SCAN+U", "program": "The DFT code for the forces and stresses, with our own scripts for the phonons and their sums", "known_error": "In our test of r²SCAN on 31 insulators without moments, mostly simple and all bonded in three dimensions, which left out unsettled results, the mean coefficient near 300 K was typically 9% from the measured one, and nine in ten were within 20%."}, "notes": ["Wavevectors q are in the reciprocal axes of the conventional cell.", "The remaining notes are on the crystal's structure and ground state.", "The crystal's structure is within 0.1 Å of space group R-3.", "In our tests on oxides, the gap in r²SCAN with a U missed measured ones by 0.5 eV on average, and was about as often too wide as too narrow.", "r²SCAN+U can choose the wrong magnetic order, or give one to a crystal that really has none.", "With a U, an order of the d orbitals can distort a crystal far more than it really does."], "caution": "Some of these results are doubtful; see the notes after them.", "values": {"mean_linear_expansion_at_300_K_1e-6_per_K": null}, "structure": {"cell": {"a": 8.478, "b": 8.512, "c": 8.514, "alpha": 60.6, "beta": 60.71, "gamma": 60.7}, "sites": [["Fe", "1a", 0, 0, 0], ["Ti", "2i", 0.1448, 0.146, 0.1466], ["Ti", "2i", 0.3673, 0.3676, 0.3679], ["P", "2i", 0.0315, 0.7528, 0.4555], ["P", "2i", 0.2469, 0.5437, 0.9687], ["P", "2i", 0.4547, 0.0302, 0.7532], ["O", "2i", 0.0109, 0.1837, 0.3823], ["O", "2i", 0.0508, 0.9202, 0.2642], ["O", "2i", 0.0824, 0.7373, 0.9459], ["O", "2i", 0.1325, 0.301, 0.506], ["O", "2i", 0.1821, 0.383, 0.0091], ["O", "2i", 0.2219, 0.591, 0.4419], ["O", "2i", 0.2604, 0.0499, 0.9186], ["O", "2i", 0.2994, 0.5036, 0.1338], ["O", "2i", 0.3844, 0.0118, 0.1806], ["O", "2i", 0.4104, 0.5562, 0.7797], ["O", "2i", 0.4422, 0.2204, 0.5913], ["O", "2i", 0.4948, 0.867, 0.6986]], "relaxed_in": "r²SCAN+U (U = 2.5 eV on Fe and 1.4 eV on Ti)", "starting_structure": "a calculated one from the Materials Project"}, "ground_state": {"method": "r²SCAN+U", "program": "dft", "energy_above_hull_meV_per_atom": 0, "magnetic_order": "ferromagnetic", "kind_of_order_is_decided_in_this_method": false}, "notes_on_the_results": {"notes": ["Those differ slightly, which adds to the error of any difference between the runs, and can by itself fail a check.", "The expansion isn't settled, since its modes vary too much over the zone: a set of wavevectors and a finer one give mean linear coefficients of 1.0 and 1.1 × 10⁻⁶/K, and differ by up to 2.4 in one direction. The numbers that follow may be far off, and aren't counted as results. The phonons are frozen waves at 4 special wavevectors, in supercells of up to 70 atoms, with the crystal pulled and pushed by up to 0.8%. As a check, a set that samples the zone more coarsely (one special wavevector, in a supercell of 70 atoms) gives a mean coefficient of 1.0 × 10⁻⁶/K and a mean Grüneisen parameter of 0.16, both at 300 K. In one direction the two sets' coefficients differ by up to 2.4 × 10⁻⁶/K. Both sets were chosen by the learned potential PET-OMat, which gives 3.1 × 10⁻⁶/K for the mean coefficient at 300 K, on a structure that the potential relaxed and DFT didn't.", "At 300 K the mean linear coefficient is 1.1 × 10⁻⁶/K: 14.2 along a, −3.2 along b and 0.3 along c. The mean coefficient is −0.8 at 100 K, 0.2 at 200 K, 1.7 at 400 K, 2.1 at 500 K, 2.6 at 700 K and 2.9 at 1000 K, and averages 2.3 from 300 to 1000 K. By 1300 K its length in one direction has changed by over 1.7%, beyond which this first-order theory isn't trusted. At face value, and if the crystal stays solid, it gives 3.0 at 1300 K. The modes and the stiffness are kept as at 0 K, so above 300 K a real crystal's coefficient usually rises further than these do.", "At 300 K the coefficient is the mean Grüneisen parameter, 0.17, times the heat capacity, 2.11 J/(K cm³), over three times the bulk modulus, 108.3 GPa by Reuss's bound, all at the volume that zero-point motion gives at 0 K. The first two multiply to the thermal pressure coefficient, by which the pressure rises at fixed volume: 0.35 MPa/K. The full quasi-harmonic approximation, which lets the crystal soften as it swells and here, as a simplification, takes each frequency as a straight line in the strain, gives 0.9 × 10⁻⁶/K, and in insulators tends to overshoot.", "The lowest third of the modes, at 175 cm⁻¹ on average and with 67% of their kinetic energy on O, have a Grüneisen parameter of −0.27, and add −0.8 × 10⁻⁶/K to the mean coefficient. For the middle third (410 cm⁻¹, 72% on O) those are 0.55 and 1.3, and for the highest (914 cm⁻¹, 67% on O) 0.63 and 0.6. In the coarser set of wavevectors the parameters differ from these by up to 0.04, and the frequencies by up to 1%.", "Modes with a negative Grüneisen parameter, which stiffen as the crystal swells, take 2.4 × 10⁻⁶/K from the mean coefficient, which is 69% of what the rest adds. In the coarser set that share is 71%. They lie at 98 cm⁻¹ on average, with 71% of their kinetic energy on O.", "In so low a symmetry the expansion's principal directions needn't be the cell's axes. The three principal coefficients are −7.9, −3.3 and 14.4 × 10⁻⁶/K at 300 K. The lowest lies at 88° to a, 34° to b and 55° to c, and the highest at 6° to a, 64° to b and 58° to c. At that rate α changes by −0.13°, β changes by −0.55° and γ changes by −0.42° for each 1000 K.", "Zero-point motion changes the static crystal's volume by +0.61%, and warming to 300 K by a further −0.01%, which makes 12.68 Å³ per atom. That takes the bulk modulus from the static crystal's 110.1 GPa to 108.4. The heat capacity at 300 K is 16.1 J/(K·mol of atoms) at constant volume, and 16.1 at constant pressure.", "The calculated modes' frequencies follow, in cm⁻¹ at the volume of 0 K, with each one's Grüneisen parameter under an even pressure in brackets. At q = (0, 1/2, 0), which stands for 25.0% of the zone: 55 (−7.92), 59 (−5.63), 84 (−3.35), 89 (−5.45), 95 (−0.86), 107 (−3.68), 112 (−0.32), 114 (0.83), 119 (−0.55), 120 (2.12), 125 (−0.45), 132 (1.84), 140 (3.90), 152 (−0.51), 164 (−0.99), 168 (0.83), 177 (0.42), 180 (0.80), 182 (0.65), 199 (0.94), 202 (1.77), 206 (−0.63), 209 (−0.18), 215 (0.27), 219 (−0.24), 223 (−0.20), 223 (1.32), 237 (0.27), 239 (0.39), 243 (0.28), 256 (0.95), 259 (−0.28), 270 (0.32), 275 (0.49), 278 (0.68), 284 (0.34), 291 (0.33), 296 (1.07), 296 (0.21), 297 (0.35), 314 (1.28), 329 (1.07), 335 (0.63), 340 (0.33), 343 (0.83), 343 (0.60), 356 (0.56), 358 (1.15), 365 (0.34), 367 (0.53), 374 (1.06), 398 (0.39), 404 (0.36), 419 (0.05), 427 (0.69), 433 (−0.01), 437 (0.65), 442 (0.41), 442 (0.44), 450 (0.75), 451 (0.49), 460 (0.77), 462 (0.62), 538 (0.36), 539 (0.36), 548 (0.40), 548 (0.27), 557 (0.42), 558 (0.39), 579 (0.58), 579 (0.55), 590 (0.41), 591 (0.50), 596 (0.52), 598 (0.59), 637 (0.33), 642 (0.55), 651 (0.60), 656 (0.51), 665 (0.61), 671 (0.63), 932 (0.82), 935 (0.95), 950 (0.85), 954 (0.98), 955 (0.89), 964 (0.84), 977 (0.88), 977 (0.86), 993 (0.86), 1000 (0.78), 1043 (0.69), 1045 (0.76), 1053 (0.78), 1055 (0.65), 1061 (0.71), 1068 (0.56), 1075 (0.61), 1077 (0.57), 1091 (0.51), 1092 (0.56), 1145 (0.62), 1190 (0.61), 1247 (0.50), 1247 (0.47). At q = (0, 1/2, 1/2), which stands for 25.0% of the zone: 79 (−3.29), 83 (−2.97), 84 (−0.65), 90 (−4.93), 90 (−1.71), 100 (−1.36), 111 (−0.50), 114 (−0.06), 114 (1.34), 122 (1.31), 124 (−1.36), 130 (−0.88), 138 (−0.70), 139 (0.95), 146 (2.52), 153 (−0.05), 157 (1.06), 168 (−0.08), 179 (1.17), 182 (−1.12), 201 (−0.63), 204 (1.52), 206 (−0.32), 216 (0.63), 219 (1.15), 232 (−0.01), 236 (0.22), 244 (0.79), 248 (0.13), 251 (1.00), 258 (0.74), 267 (0.75), 274 (0.18), 279 (0.39), 280 (0.21), 285 (−0.38), 294 (1.33), 298 (0.81), 300 (0.36), 303 (0.25), 318 (0.48), 330 (1.13), 331 (1.07), 335 (0.86), 344 (1.29), 344 (1.18), 355 (0.55), 362 (0.60), 365 (0.14), 368 (0.98), 379 (0.87), 386 (0.14), 398 (0.31), 410 (0.40), 419 (0.79), 426 (−0.02), 433 (0.64), 433 (0.01), 441 (0.30), 444 (0.41), 446 (0.75), 469 (0.67), 475 (0.93), 530 (0.23), 538 (0.29), 545 (0.37), 549 (0.38), 554 (0.38), 557 (0.33), 580 (0.39), 583 (0.56), 586 (0.61), 592 (0.61), 593 (0.56), 601 (0.58), 637 (0.34), 646 (0.49), 648 (0.41), 655 (0.62), 670 (0.68), 671 (0.60), 936 (0.83), 939 (0.98), 942 (0.73), 952 (0.97), 957 (0.99), 958 (0.81), 977 (0.89), 980 (0.83), 995 (0.77), 997 (0.85), 1041 (0.69), 1044 (0.78), 1051 (0.72), 1052 (0.74), 1065 (0.55), 1072 (0.63), 1081 (0.57), 1082 (0.60), 1086 (0.53), 1087 (0.55), 1134 (0.57), 1188 (0.69), 1231 (0.46), 1267 (0.51). At q = (1/2, 1/2, 0), which stands for 25.0% of the zone: 65 (−7.40), 81 (−3.17), 90 (−4.74), 92 (−0.07), 95 (−1.52), 100 (−1.32), 111 (−0.54), 112 (−0.84), 116 (2.10), 121 (0.89), 122 (−1.28), 129 (−1.21), 134 (1.40), 141 (−0.67), 146 (2.20), 157 (1.29), 159 (0.19), 168 (−0.13), 182 (−0.81), 183 (1.29), 197 (−1.46), 204 (0.24), 205 (1.36), 217 (1.22), 220 (0.36), 230 (−0.21), 232 (−0.03), 243 (0.58), 248 (0.40), 254 (1.10), 259 (0.64), 268 (0.97), 273 (0.33), 277 (0.03), 283 (0.18), 285 (−0.13), 295 (0.77), 299 (0.41), 300 (1.43), 303 (0.51), 317 (0.55), 328 (0.89), 331 (1.11), 337 (0.97), 344 (1.41), 350 (0.91), 351 (0.70), 360 (0.79), 362 (0.03), 368 (0.91), 377 (0.73), 387 (0.05), 396 (0.36), 410 (0.33), 418 (0.71), 424 (0.12), 434 (0.61), 438 (0.11), 439 (0.13), 444 (0.58), 447 (0.68), 469 (0.67), 474 (0.87), 532 (0.27), 537 (0.32), 545 (0.37), 552 (0.36), 554 (0.34), 557 (0.33), 574 (0.42), 584 (0.54), 585 (0.62), 593 (0.62), 594 (0.50), 602 (0.57), 634 (0.20), 646 (0.49), 651 (0.53), 655 (0.61), 670 (0.67), 672 (0.59), 930 (0.79), 936 (0.96), 949 (0.86), 952 (1.03), 959 (0.77), 960 (0.90), 974 (0.93), 978 (0.85), 993 (0.80), 1002 (0.80), 1042 (0.70), 1045 (0.79), 1051 (0.74), 1053 (0.71), 1064 (0.54), 1073 (0.64), 1081 (0.60), 1083 (0.53), 1085 (0.55), 1086 (0.55), 1138 (0.55), 1186 (0.69), 1231 (0.46), 1265 (0.51). At q = (1/2, 1/2, 1/2), which stands for 25.0% of the zone: 71 (−6.85), 80 (−5.69), 83 (0.47), 85 (0.04), 94 (−1.66), 102 (−0.56), 106 (−1.56), 111 (−0.71), 117 (−0.51), 118 (−1.01), 128 (−1.21), 137 (2.70), 140 (2.17), 144 (−2.75), 164 (0.81), 165 (0.20), 175 (−0.33), 181 (1.93), 188 (0.57), 195 (0.40), 196 (0.35), 214 (−1.55), 215 (0.20), 224 (0.10), 225 (0.09), 234 (0.91), 236 (0.93), 241 (0.72), 242 (0.50), 246 (0.11), 253 (1.19), 255 (1.17), 257 (1.17), 264 (−0.08), 271 (0.32), 275 (0.17), 276 (0.17), 293 (0.40), 299 (0.18), 308 (0.29), 320 (1.14), 321 (1.06), 328 (0.67), 330 (0.75), 334 (0.58), 347 (0.35), 353 (0.95), 356 (0.86), 358 (0.82), 390 (0.27), 392 (0.24), 398 (0.11), 400 (0.18), 411 (0.25), 419 (1.09), 436 (0.15), 437 (0.74), 437 (0.23), 438 (0.66), 439 (0.35), 440 (0.77), 464 (0.32), 496 (1.13), 537 (0.23), 540 (0.26), 546 (0.39), 547 (0.38), 555 (0.45), 563 (0.40), 583 (0.45), 587 (0.40), 588 (0.61), 593 (0.43), 598 (0.63), 600 (0.60), 639 (0.25), 642 (0.45), 653 (0.58), 654 (0.56), 666 (0.71), 671 (0.70), 927 (0.74), 936 (0.92), 938 (0.91), 942 (0.95), 956 (0.95), 962 (0.85), 967 (0.84), 971 (0.79), 982 (0.83), 1040 (0.76), 1041 (0.71), 1044 (0.69), 1046 (0.72), 1048 (0.72), 1062 (0.74), 1067 (0.71), 1081 (0.54), 1083 (0.53), 1088 (0.53), 1090 (0.53), 1143 (0.49), 1179 (0.56), 1210 (0.64), 1283 (0.50).", "In DFT the crystal has no imaginary mode at the wavevectors that were calculated for these numbers, near the volume that zero-point motion gives it. It is stable throughout the zone in the learned potential PET-OMat, on a structure that the potential relaxed and DFT didn't. Left out are defects, melting and other changes of phase, and any anharmonicity beyond the modes' shift with strain. The spins are held in their order of 0 K at every temperature, so the change of volume as that order is lost, as in Invar, is left out too, as is their heat capacity. Heat's excitation of an ion's low-lying d or f levels isn't calculated, so where such levels are unequally filled the axes can be far off.", "A separate calculation of its harmonic spectrum, by frozen waves, found no imaginary mode at its own wavevectors.", "The remaining notes are on the crystal's structure and ground state.", "The crystal's relaxation began in space group R-3 with 35 atoms in the primitive cell, and didn't keep that symmetry.", "The magnetic order is undecided, since the lowest states are too close to rank with confidence. The spins lie 8.5 Å or more apart and hardly couple, so they would be paramagnetic at all but the lowest temperatures."]}, "run_times": {"this_property": ["The learned potential PET-OMat, relaxation, and quasi-harmonic phonons in supercells (35-atom unit cell): 8.0 min on 16 vCPUs (Intel Xeon).", "r²SCAN+U single point, 3423 runs (spin-polarised): from 41 s (35 atoms, 60 k-points) to 36 min (70 atoms, 36 k-points) on 16 vCPUs, summing to 404 h.", "r²SCAN+U single point (70 atoms, 36 k-points, spin-polarised): 27 min on 16 vCPUs (Intel Xeon).", "Together these used 6468 vCPU-hours."]}}